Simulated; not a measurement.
{"step": "Ru(dmbd)* → Ru* + dmbd*", "abbreviations": {"dmbd": "2,3-dimethylbutadiene, C6H10"}, "face": "Ru(10-11)", "about": "Part of a network of reactions for the thermal atomic layer deposition of Ru on itself. The slab was cut from the crystal at rev-vdW-DF2's lattice (a = 2.711, c = 4.276 Å), and is 6.5 Å thick, with its lowest 50% of atoms held. In rev-vdW-DF2 its surface energy is 10% above that of the lowest face that was tried, (0001). In rev-vdW-DF2's tests of this slab with Cl, CO and an adatom, a finer k-mesh than the energies' moved an energy of adsorption by up to 0.02 eV (1.0%), a wider cell (where the site was the same) by 0.008 eV (0.4%), and more held layers by 0.09 eV (4.8%), where the percentages are of those energies' mean size.", "method": "Plane-wave PAW DFT in our DFT code. rev-vdW-DF2 made the structures and vibrations, from starts that learned potentials proposed, and r²SCAN+rVV10, optB88-vdW and RPBE are single points on those structures. optB88-vdW is close kin to rev-vdW-DF2, so their agreement shows little, and RPBE has no dispersion, so it binds large fragments too weakly. A star marks what is adsorbed. Each fragment is alone in its cell on a clean face, where a film that grows is crowded and rough. Energies are electronic, with no zero-point energy unless they say so. The slab is Ru56, with its lowest 28 atoms held, in a cell of 0.93 nm² by 25 Å, with a dipole correction. Its k-mesh is 2×2 shifted for structures and 3×3 for energies, which are extrapolated from a Gaussian smearing of 0.2 eV. Each energy had a search for lower electronic states. rev-vdW-DF2's also tested for a magnet, and the other methods have spin only where it found one. Wavenumbers are with the slab held still, so by the reduced mass the stretch of a bond to one of its atoms is too low, by up to about half where that atom is much the lighter. Reactants and products are each at their lowest found, and apart, from runs that aren't among those timed here. Atoms count as bonded within 1.22 times the sum of their covalent radii plus 0.1 Å, and hollows of different stacking aren't told apart.", "search": "The learned potential PET-MAD began 32 scans, and refined the lowest, which it also tried at 24 other places. Another learned potential climbed from 32 copies of the lowest tops. DFT tried 3 of the lowest paths, and a lower one may exist. Moves between sites and conformers are taken to be faster than the step. One calculator jumped between all these structures, which is the likely cause of any warning on its trajectory's energy.", "known_errors": ["Against 15 barriers of small molecules on Ru, Rh, Ir and NiAl, derived from measurements (three are those of functionals that match molecular beams, one of them RPBE), the mean absolute error was 0.41 eV (46% of the mean size) in rev-vdW-DF2, 0.50 (55%) in r²SCAN+rVV10, 0.35 (39%) in optB88-vdW and 0.16 (18%) in RPBE. On average rev-vdW-DF2 put the 7 from the gas 0.56 eV (77%) too low, the 5 splittings on the surface 0.29 eV (31%) too low and the 3 recombinations 0.28 eV (22%) too high. In rev-vdW-DF2, 29 differences between them of over 0.2 eV (0.87 on average) were 58% off, and 86% had the right sign. So rev-vdW-DF2 missed our pass mark (0.2 eV and 25%, with differences under 50% off and 85% right in sign). RPBE met it. Trends between faces are barely tested. No measured case had a halogen, a precursor or a large ligand, or was on Mo or a silicide.", "In all 26 whole reactions that were checked against tabulated enthalpies (of metal halides, carbonyls and RuO₄), all four methods put the way from the gaseous precursor to the film too far uphill, by a mean 1.6 to 1.9 eV a molecule (47% to 57% of the mean size). Their spread doesn't show this error, and how it's shared among the steps is unknown.", "A random 162 steps were searched again on PET-MAD alone, about three times as hard and from another seed. In rev-vdW-DF2 its top was over 0.1 eV lower (about 14% of a typical barrier) in 24, and that much higher in 11. Only 10 of the lower ones were converged saddles that lead to the products, and those were at most 0.5 eV lower.", "As a test of the program alone, VASP made r²SCAN+rVV10 single points on the same structures for 1099 steps of smaller fragments without spin. Its barriers differed from our DFT code's by a mean 0.004 eV (0.6% of their mean size), and by at most 0.03."], "outcome": "The top is a saddle that was converged on DFT's forces, with a negative curvature along its mode. DFT relaxations from its two sides gave the structures before and after it. Those could stop at 0.05 eV/Å, so either may be a shelf and no true minimum. The Ru–C distance is already 2.75 Å in the minimum before this saddle, which is past what counts as a bond. ", "top_above_the_reactants_eV": {"rev-vdW-DF2": 0.41, "r²SCAN+rVV10": 0.46, "optB88-vdW": 0.42, "RPBE": 0.6, "range": "0.19 eV, 40% of their mean size (0.05 eV without RPBE)"}, "reaction_energy_eV": {"rev-vdW-DF2": -0.22, "r²SCAN+rVV10": -0.2, "optB88-vdW": -0.15, "RPBE": -0.13, "range": "0.09 eV, 51% of their mean size (0.07 eV without RPBE)", "signs": "agree"}, "rates": {"about": "By transition-state theory, at kT/h over the highest in free energy of the top and the two sides, with no tunnelling, diffusion or count of equivalent paths. Where two fragments meet, a constant is per site, and is to be multiplied by both coverages. The adsorbate's atoms vibrate harmonically on a rigid slab, with imaginary modes and those under 50 cm⁻¹ raised to that, which understates the entropy of what is loosely bound.", "°C": [200, 300, 400], "forward": {"rev-vdW-DF2_zero_point_change_to_the_top_eV": -0.01, "rev-vdW-DF2_prefactor_over_the_top_at_300_°C_per_s": "1.7e+12", "log10_rate_constant_per_s": {"rev-vdW-DF2": [8.0, 8.8, 9.3], "r²SCAN+rVV10": [7.4, 8.3, 8.8], "optB88-vdW": [7.8, 8.6, 9.2], "RPBE": [6.0, 7.1, 7.8], "range": [2.0, 1.7, 1.5], "range_without_RPBE": [0.6, 0.5, 0.5]}}, "backward": {"rev-vdW-DF2_zero_point_change_to_the_top_eV": 0.0, "rev-vdW-DF2_prefactor_over_the_top_at_300_°C_per_s": "4.5e+12", "log10_rate_constant_per_s": {"rev-vdW-DF2": [6.0, 7.1, 8.0], "r²SCAN+rVV10": [5.6, 6.8, 7.7], "optB88-vdW": [6.5, 7.6, 8.4], "RPBE": [4.8, 6.2, 7.2], "range": [1.7, 1.4, 1.2], "range_without_RPBE": [0.9, 0.8, 0.7]}}}, "in_rev-vdW-DF2": {"apart": {"Ru(dmbd)*": "Ru to 4 Ru; C to 2 Ru; C to 1 Ru", "Ru*": "Ru to 4 Ru", "dmbd*": "C to 2 Ru (×2); C to 1 Ru (×2)"}, "along_the_path": {"before": {"eV_against_the_top_on_the_structures_mesh": -0.15, "parting_Ru1–C11_Å": 2.75, "bonded": "Ru to 4 Ru; C to 2 Ru; C to 1 Ru (×3)"}, "top": {"eV_against_the_top_on_the_structures_mesh": 0.0, "parting_Ru1–C11_Å": 2.87, "bonded": "Ru to 4 Ru; C to 1 Ru (×4)"}, "after": {"eV_against_the_top_on_the_structures_mesh": -0.12, "parting_Ru1–C11_Å": 3.24, "bonded": "Ru to 4 Ru; C to 1 Ru (×3); C to 2 Ru"}}, "at_the_top": {"bonds_to_the_slab_Å": {"Ru1–Ru(s)": [2.43, 2.48, 2.51, 2.53], "C2–Ru(s)": [2.21], "C5–Ru(s)": [2.18], "C10–Ru(s)": [2.51], "C11–Ru(s)": [2.14]}, "own_bonds_Å": {"C2–C5": 1.44, "C5–C6": 1.51, "C5–C10": 1.47, "C10–C11": 1.48, "C10–C14": 1.52}, "bader_charge_e": -0.45, "bader_charges_e": {"Ru1": -0.03, "C2": -0.17, "C5": -0.09, "C6": 0.02, "C10": -0.1, "C11": -0.18, "C14": 0.01}, "work_function_eV": {"clean": 5.2, "with_it": 4.11}, "d_band_centre_of_the_bonded_atoms_when_clean_eV": -1.38, "largest_move_of_a_slab_atom_Å": 0.15, "wavenumbers_cm-1": "58i 68 93 98 119 161 185 204 230 250 279 320 345 375 422 463 489 550 631 681 732 869 886 945 960 969 981 1000 1005 1141 1147 1275 1318 1335 1352 1375 1400 1406 1425 1434 1439 2746 2868 2884 2948 2960 2969 2991 3010 3012 3087", "structure_Å": "Ru1 0.00 0.00 1.49; C2 -0.61 -4.07 2.11; H3 -0.03 -4.94 2.44; H4 -0.09 -3.12 2.25; C5 -2.04 -4.16 2.25; C6 -2.61 -5.41 2.88; H7 -2.72 -5.27 3.97; H8 -3.59 -5.70 2.48; H9 -1.93 -6.27 2.73; C10 -2.89 -2.98 2.11; C11 -2.27 -1.64 2.11; H12 -1.38 -1.57 2.79; H13 -2.99 -0.85 2.37; C14 -4.28 -3.05 2.74; H15 -4.85 -3.95 2.48; H16 -4.88 -2.17 2.46; H17 -4.15 -3.03 3.84; Ru(s) 1.07 1.32 -0.24; Ru(s) 1.03 -1.44 -0.24; Ru(s) -1.56 -1.44 0.11; Ru(s) -1.57 1.35 0.07; Ru(s) -1.56 -4.20 0.12; Ru(s) -3.80 -2.82 -0.22"}}, "run_times": ["a search for a fragment's poses with the learned potential PET-MAD (73 atoms): 551 s on 16 vCPUs (AMD EPYC).", "a search for a step's saddles with the learned potential PET-MAD (73 atoms): 1,379 s on 16 vCPUs (Intel Xeon).", "rev-vdW-DF2 search for a saddle and its ends in our DFT code, with the learned potential PET-MAD choosing the steps, 5 runs (73 atoms): 217 to 4,068 s each on 16 vCPUs (AMD EPYC, Intel Xeon).", "rev-vdW-DF2 relaxation of a slab in our DFT code (56 atoms): 27 s on 16 vCPUs (AMD EPYC).", "rev-vdW-DF2 single point on a slab in our DFT code, with a search for lower electronic states, 3 runs (56 to 73 atoms): 19 to 565 s each on 16 vCPUs (AMD EPYC, Intel Xeon).", "r²SCAN+rVV10 single point on a slab in our DFT code, with a search for lower electronic states, 2 runs (56 to 73 atoms): 107 to 139 s each on 16 vCPUs (AMD EPYC).", "optB88-vdW single point on a slab in our DFT code, with a search for lower electronic states, 2 runs (56 to 73 atoms): 60 to 68 s each on 16 vCPUs (Intel Xeon).", "RPBE single point on a slab in our DFT code, with a search for lower electronic states, 2 runs (56 to 73 atoms): 29 to 46 s each on 16 vCPUs (AMD EPYC, Intel Xeon).", "searches for saddles and their ends with a learned potential, and not DFT (73 atoms): 36 s on one shared H100.", "rev-vdW-DF2 force constants of an adsorbate by finite differences in our DFT code, 3 runs (73 atoms): 481 to 501 s each on 16 vCPUs (AMD EPYC)."]}